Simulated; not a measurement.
{"formula": "Ca2YZn2", "space_group": "P4/mbm", "property": "relaxed structure and formation energy", "method": {"name": "r²SCAN", "program": "dft", "known_error": "On alloys and other crystals with few anions or none in our tests, it missed measured formation enthalpies by 0.05 eV per atom and volumes by 1.5% on average. Its competing phases and elements may have used any of our builds. Put on one zero, their energies agreed within 0.13 meV per atom in nine of ten, but about one magnetic run in fifty ended in another state."}, "notes": ["A learned potential took the relaxation's first steps, and DFT finished it. No distortion of lower symmetry was looked for, except any that an order of spins or orbitals brings, so the crystal may be unstable against one.", "The hull is built from a list of measured and predicted phases of these elements, in the same method. Most of those were relaxed by a learned potential and then loosely by DFT, which in a few left the potential's cell as it was.", "In our tests the cohesive energies of 22 transition metals missed by 0.4 eV per atom on average, and a compound carries its elements' errors in proportion.", "The states at the Fermi level are averaged over about 0.1 eV.", "The formation energy is relative to fcc Ca, hcp Y (ferromagnetic in r²SCAN, unlike the real metal; the moments lower that metal by about 40 meV per Y atom) and hcp Zn.", "Our list of phases has no other structure of this formula, so none was compared."], "structure": {"cell": {"a": 7.452, "c": 4.924}, "sites": [["Ca", "4g", 0.1734, 0.6734, 0], ["Y", "2b", 0, 0, 0.5], ["Zn", "4h", 0.383, 0.883, 0.5]], "relaxed_in": "r²SCAN", "before_relaxation": {"source": "a calculated one from the Alexandria database", "space_group": "P4/mbm", "cell": {"a": 7.487, "c": 4.941}, "sites": [["Ca", "4g", 0.1739, 0.6739, 0], ["Y", "2b", 0, 0, 0.5], ["Zn", "4h", 0.3807, 0.8807, 0.5]]}}, "values": {"formation_energy_eV_per_atom": -0.172, "energy_above_hull_meV_per_atom": 99, "cohesive_energy_eV_per_atom": 2.42, "band_gap_eV": 0.0, "states_at_fermi_level_per_eV_per_atom": 0.77, "unenhanced_sommerfeld_coefficient_mJ_per_K2_per_mol_of_atoms": 1.82, "density_g_per_cm3": 3.64, "volume_Å3_per_atom": 27.34, "magnetic_order": "none", "dimensions_of_bonding": 3, "is_polar": false, "nearest_neighbours_Å": {"Zn–Zn": 2.47, "Y–Zn": 2.98, "Ca–Zn": 3.3}, "neighbours": {"Ca": "6 Zn (4 at 3.30 and 2 at 3.31 Å), 5 Ca (1 at 3.65 and 4 at 3.90 Å) and 4 Y at 3.70 Å", "Y": "4 Zn at 2.98 Å and 8 Ca at 3.70 Å [cuboctahedron]", "Zn": "1 Zn at 2.47 Å, 2 Y at 2.98 Å and 6 Ca (4 at 3.30 and 2 at 3.31 Å)"}, "lowest_mixture_of_other_formulas": [{"formula": "YZn2", "space_group": "Imma", "share_of_atoms": 0.6, "formation_energy_eV_per_atom": -0.453, "structure_is_by_analogy": true}, {"formula": "Ca", "share_of_atoms": 0.4}], "energy_above_that_mixture_meV_per_atom": 99}, "notes_on_the_results": {"notes": ["No lower state came from starting with parallel or opposed spins. The first, coarse run had moments, which died in the relaxation."]}, "run_times": {"relaxation_and_ground_state": ["The learned potential PET-MAD, first guess at the structure, which DFT may not use (10 atoms): 11 s on 4 vCPUs (AMD EPYC).", "r²SCAN single point, 8 runs (10 atoms): from 12 s (128 k-points, light settings) to 23 s (175 k-points, spin-polarised, light settings) on 4 vCPUs (Intel Xeon), summing to 2.3 min.", "r²SCAN single point, 4 runs (20 atoms, spin-polarised, light settings): from 8 s to 12 s (both of those: 64 k-points) on 16 vCPUs (AMD EPYC), summing to 39 s.", "r²SCAN relaxation, 2 runs (10 atoms, 144 k-points, spin-polarised, 7 steps): 14 to 15 s each on 16 vCPUs (AMD EPYC).", "r²SCAN single point with band energies (10 atoms, 160 k-points, bands at 108 k-points): 8 s on 16 vCPUs (AMD EPYC).", "Together these used 30 vCPU-minutes."]}}